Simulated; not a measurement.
{"formula": "TcOs", "space_group": "P-6m2", "property": "electric field gradients and quadrupole couplings", "method": {"name": "r²SCAN", "program": "dft", "known_error": "These runs use's own PAW data, which differ from the ground state's."}, "notes": ["The gradients are for atoms at rest. Vzz is the tensor's principal value of largest size. A coupling is the size of eQVzz/h, for the isotope's tabulated quadrupole moment Q (Stone, IAEA, INDC(NDS)-0833, 2021).", "Spin–orbit coupling is left out, which can move the gradients at and beside Os. In our tests it moved some heavy elements' by next to nothing, and Bi's in Bi₂Se₃ by over half.", "We haven't compared a gradient at Os with measurement, so the known error doesn't cover it."], "caution": "Some of these results are doubtful; see the notes after them.", "values": {"sites": {"Tc": {"Vzz_1e21_V_per_m2": -3.93, "asymmetry": 0.0, "isotope": "99Tc", "quadrupole_coupling_size_MHz": 12.3, "highest_NQR_line_MHz": 2.05}, "Os": {"Vzz_1e21_V_per_m2": -5.03, "asymmetry": 0.0, "Vzz_axis": "along c", "isotope": "189Os", "quadrupole_coupling_size_MHz": 105, "highest_NQR_line_MHz": 52.3}}}, "structure": {"cell": {"a": 2.737, "c": 4.339}, "sites": [["Tc", "1a", 0, 0, 0], ["Os", "1d", "1/3", "2/3", 0.5]], "relaxed_in": "r²SCAN", "starting_structure": "a calculated one, made by putting other elements into a structure from the Materials Project or the Crystallography Open Database and relaxing it with the learned potential PET-OMat"}, "ground_state": {"method": "r²SCAN", "program": "dft", "energy_above_hull_meV_per_atom": 9, "magnetic_order": "none"}, "notes_on_the_results": {"notes": ["By Löwdin's projections in the DFT code, Os's d orbitals hold 6.90 electrons, and dxy + dx²−y² − (dxz + dyz)/2 − dz² is −0.04, with z along the axis of Vzz. These counts move charge from anions to cations, so they compare only between sites with like neighbours, and to about 0.03 electron. A positive imbalance makes Vzz more positive, but uneven p orbitals, which aren't counted, often outweigh it.", "At Tc, a coarser mesh of k-points may change the gradient by up to a quarter, or by 0.04 × 10²¹ V/m² where it is small.", "The remaining notes are on the crystal's structure and ground state.", "The crystal lies 9 meV per atom above another structure of this formula, one from OQMD in space group Pmma."]}, "run_times": {"this_property": ["r²SCAN single point with electric field gradients (2 atoms, 43,706 k-points): 70 s on 4 vCPUs (Intel Xeon).", "r²SCAN single point with electric field gradients on a coarser k-mesh as a check (2 atoms, 17,100 k-points): 34 s on 4 vCPUs (Intel Xeon).", "r²SCAN single point (2 atoms, 8,640 k-points): 13 s on 4 vCPUs (AMD EPYC).", "Together these used 7.8 vCPU-minutes."]}}